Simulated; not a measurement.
{"formula": "NiAu2Ga2", "space_group": "P2_1/m", "property": "plasma frequency and Fermi velocity", "method": {"name": "r²SCAN", "program": "The DFT code and BoltzTraP2 26.3.1", "known_error": "In our tests on 28 metals, its plasma frequencies missed the measured ones by 13% in the median and were mostly too high, most of all in the magnets Fe and FeSn, at 1.7 and 2.6 times the measured."}, "notes": ["BoltzTraP2 interpolated the bands from 935 irreducible k-points. The sums over the Fermi surface are at 300 K, without spin–orbit coupling. The plasma frequency is Drude's, unscreened. All electrons are taken to have one mean free path λ, which isn't calculated. Correlations that make electrons heavier are left out."], "structure": {"cell": {"a": 5.861, "b": 3.896, "c": 7.488, "beta": 110.95}, "sites": [["Ni", "2e", 0.019, 0.25, 0.1128], ["Au", "2e", 0.3119, 0.25, 0.4899], ["Au", "2e", 0.3182, 0.25, 0.9096], ["Ga", "2e", 0.7207, 0.25, 0.7912], ["Ga", "2e", 0.8323, 0.25, 0.3446]], "relaxed_in": "r²SCAN", "starting_structure": "a calculated one from the Alexandria database"}, "values": {"plasma_frequency_eV": 5.31, "rms_fermi_velocity_1e5_m_per_s": 7.09, "resistivity_times_mean_free_path_1e-16_ohm_m2": 13.0, "lowest_plasma_frequency_eV": 4.13, "highest_plasma_frequency_eV": 6.26, "resistivity_times_mean_free_path_along_best_axis_1e-16_ohm_m2": 9.81, "resistivity_times_mean_free_path_along_worst_axis_1e-16_ohm_m2": 19.1}, "ground_state": {"method": "r²SCAN", "program": "dft", "energy_above_hull_meV_per_atom": 44, "magnetic_order": "none"}, "notes_on_the_results": {"notes": ["The plasma frequency is 6.26 eV along b, 5.32 at 18° from a and 4.13 at 18° from the normal to the ab plane, with a root mean square of 5.31. On their own k-mesh, these sums have 0.34 states per eV and atom at the Fermi level.", "The resistivity times λ is 9.81 × 10⁻¹⁶ Ω m² along b, 13.2 at 17° from [10−1] and 19.1 at 2° from [101], with a harmonic mean of 13.0."]}, "run_times": {"this_property": ["r²SCAN single point with band energies, 5 runs (10 atoms, 270 k-points): from 13 s (bands at 143 k-points) to 24 s (bands at 935 k-points) on 16 vCPUs (AMD EPYC), summing to 95 s.", "BoltzTraP2, band interpolation and Boltzmann transport, 3 runs (10 atoms, 5 bands): from 8 s (143 irreducible k-points) to 11 s (935 irreducible k-points) on 4 vCPUs (AMD EPYC), summing to 29 s.", "Together these used 27 vCPU-minutes."]}}